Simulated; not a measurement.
{"formula": "Mg5Pd2Au", "space_group": "Pbam", "property": "plasma frequency and Fermi velocity", "method": {"name": "r²SCAN", "program": "The DFT code and BoltzTraP2 26.3.1", "known_error": "In our tests on 28 metals, its plasma frequencies missed the measured ones by 13% in the median and were mostly too high, most of all in the magnets Fe and FeSn, at 1.7 and 2.6 times the measured."}, "notes": ["BoltzTraP2 interpolated the bands from 2268 irreducible k-points. The sums over the Fermi surface are at 300 K, without spin–orbit coupling. The plasma frequency is Drude's, unscreened. All electrons are taken to have one mean free path λ, which isn't calculated. Correlations that make electrons heavier are left out."], "values": {"plasma_frequency_eV": 5.76, "rms_fermi_velocity_1e5_m_per_s": 8.66, "resistivity_times_mean_free_path_1e-16_ohm_m2": 13.5, "lowest_plasma_frequency_eV": 5.4, "highest_plasma_frequency_eV": 6.13, "resistivity_times_mean_free_path_along_best_axis_1e-16_ohm_m2": 12.4, "resistivity_times_mean_free_path_along_worst_axis_1e-16_ohm_m2": 14.8}, "structure": {"cell": {"a": 5.676, "b": 11.09, "c": 4.446}, "sites": [["Mg", "2a", 0, 0, 0], ["Mg", "4g", 0.1147, 0.265, 0], ["Mg", "4h", 0.1771, 0.6091, 0.5], ["Pd", "4h", 0.1547, 0.859, 0.5], ["Au", "2c", 0, 0.5, 0]], "relaxed_in": "r²SCAN", "starting_structure": "a calculated one from the Alexandria database"}, "ground_state": {"method": "r²SCAN", "program": "dft", "energy_above_hull_meV_per_atom": 43, "magnetic_order": "none"}, "notes_on_the_results": {"notes": ["The plasma frequency is 6.13 eV along c, 5.74 along b and 5.40 along a, with a root mean square of 5.76. On their own k-mesh, these sums have 0.30 states per eV and atom at the Fermi level.", "The resistivity times λ is 12.4 × 10⁻¹⁶ Ω m² along c, 13.6 along b and 14.8 along a, with a harmonic mean of 13.5."]}, "run_times": {"this_property": ["r²SCAN single point with band energies, 11 runs (16 atoms, 168 k-points): from 13 s (bands at 56 k-points) to 39 s (bands at 891 k-points) on 16 vCPUs, summing to 5.6 min.", "BoltzTraP2, band interpolation and Boltzmann transport, 5 runs (16 atoms, 9 bands): from 9 s (56 irreducible k-points) to 39 s (2,268 irreducible k-points) on 4 vCPUs (AMD EPYC), summing to 88 s.", "Together these used 96 vCPU-minutes."]}}